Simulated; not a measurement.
{"material": "amorphous Ge₃₂Se₆₃S₅", "nominal_atomic_percent": {"Ge": 32.0, "S": 5.0, "Se": 63.0}, "how_its_cells_were_made": "A learned potential (a NEP) cooled 6 melts of about 100 atoms (starting temperature 1200 K) at 0.7 K/ps, under 0.3 GPa, and another, PET-MAD, annealed them. VASP, in r²SCAN+rVV10 without spin, then relaxed each glass's atoms and volume at 0 K. The melts were cooled under a load, which was chosen to bring six trial glasses near their measured densities. So fast a quench leaves more disorder than a real glass has, and the composition may really crystallise or unmix.", "cell": "Number 1 of 6. One cell's values scatter about the glass's.", "atoms_in_the_cell": {"Ge": 32, "S": 5, "Se": 63}, "structure": {"method": "A learned potential's quench, last relaxed in r²SCAN+rVV10 by our DFT code.", "cubic_cell_side_angstrom": 14.517, "positions_angstrom": {"Ge": [[8.84, 11.08, 13.99], [11.33, 12.32, 2.26], [0.93, 2.28, 14.4], [3.07, 8.83, 10.93], [12.45, 6.99, 0.44], [13.49, 10.16, 8.17], [3.48, 7.01, 7.8], [8.85, 12.68, 5.59], [6.43, 5.57, 2.11], [6.51, 2.07, 10.47], [4.87, 6.59, 5.13], [7.96, 11.34, 2.97], [7.18, 14.09, 12.1], [6.97, 3.9, 13.64], [8.14, 4.88, 5.11], [10.39, 5.06, 13.78], [3.8, 13.38, 5.67], [1.54, 4.52, 9.05], [14.3, 9.68, 2.01], [5.55, 12.76, 0.42], [12.46, 6.79, 6.62], [11.39, 11.41, 8.01], [11.19, 2.8, 4.82], [11.11, 8.12, 9.59], [6.12, 10.64, 12.11], [1.45, 8.54, 13.58], [12.1, 11.88, 13.46], [6.1, 0.22, 7.24], [13.14, 13.76, 10.26], [13.08, 2.38, 2.47], [0.64, 2.05, 10.95], [1.89, 12.25, 3.63]], "S": [[13.37, 11.45, 0.9], [12.54, 4.81, 14.44], [13.01, 1.48, 10.56], [1.76, 14.03, 4.99], [4.55, 11.91, 13.13]], "Se": [[3.92, 14.2, 1.41], [6.65, 6.15, 14.35], [1.88, 8.34, 8.92], [1.8, 0.92, 12.68], [8.66, 13.6, 3.36], [5.09, 0.4, 11.38], [3.14, 7.14, 12.62], [5.14, 7.42, 2.95], [13.05, 7.75, 2.61], [5.45, 0.43, 4.98], [13.64, 8.17, 13.27], [1.6, 10.32, 12.01], [7.36, 14.21, 14.48], [0.04, 13.61, 8.36], [13.88, 5.03, 5.83], [14.5, 10.9, 4.04], [8.79, 6.66, 6.56], [7.33, 9.09, 13.31], [5.82, 4.41, 5.36], [3.88, 5.21, 9.24], [10.09, 7.2, 0.21], [2.14, 2.11, 9.16], [9.45, 7.38, 11.14], [0.96, 11.45, 8.45], [8.62, 5.74, 2.97], [11.54, 4.14, 2.91], [2.16, 2.21, 1.9], [7.62, 10.69, 5.24], [11.78, 6.01, 8.71], [10.59, 7.34, 5.23], [10.84, 13.5, 0.09], [8.95, 2.67, 5.58], [9.76, 10.21, 1.9], [4.35, 13.29, 7.98], [6.09, 2.41, 8.17], [9.11, 3.17, 14.44], [13.93, 12.82, 12.29], [10.96, 13.01, 9.75], [8.34, 13.96, 7.5], [3.81, 11.28, 4.6], [9.79, 9.66, 8.31], [12.12, 0.76, 3.93], [5.07, 9.8, 10.16], [0.24, 4.39, 11.56], [2.59, 6.31, 5.7], [5.61, 3.34, 2.38], [10.04, 5.13, 11.41], [6.31, 4.24, 11.37], [13.27, 1.43, 0.32], [0.57, 3.52, 3.03], [8.62, 1.15, 11.09], [6.03, 10.86, 1.73], [7.79, 12.04, 11.13], [2.0, 12.86, 1.32], [12.59, 3.3, 6.72], [11.19, 12.33, 5.83], [10.79, 10.13, 12.76], [1.43, 4.47, 13.59], [13.11, 9.21, 10.28], [1.96, 9.0, 1.32], [5.15, 2.79, 0.12], [13.95, 8.62, 6.41], [5.5, 7.96, 6.97]]}}, "density": {"method": "The volume that VASP's r²SCAN+rVV10 gave after the learned potential's quench.", "known_error": "It was about 4% under the measured density in 32 chalcogenide glasses and films.", "g_per_cm3": 4.05}, "thermal_conductivity": {"method": "Calculated by the harmonic theory of Allen and Feldman, in r²SCAN+rVV10 without spin, by our plane-wave PAW DFT code. That relaxed the cell's atoms again at its volume, to 0.003 eV/Å, and found its force constants by perturbation theory, at 300 eV and Γ. They were interpolated to 4×4×4 wavevectors, with the long-ranged forces of the Born charges. A mode's diffusivity sums its couplings to the others by the heat flux, and we gave that sum's delta function a Gaussian's standard deviation of 0.43 meV, which is four spacings of the lower half of the modes. The modes have Bose–Einstein statistics, and the structure is frozen at every temperature. Anharmonicity, the long free paths of sound waves, any electrons' heat and a film's interfaces are left out.", "known_error": "It usually reads low, and it failed its check on changes. For about 35 chalcogenide glasses and films at room temperature, it gave a median of about 0.75 of the measured value, and 0.6 to 1.15 for eight in ten. Most bulk selenides read about 0.7, as did Ge₂Sb₂Te₅, the best-measured film, while one laboratory's films and two Te-rich glasses mostly read high. It followed the changes among bulk Ge–Ga–Se glasses, but among like tellurides it did worse than assuming none. Other temperatures are unchecked, and many such glasses soften or crystallise below 600 K.", "at_300_k_w_per_m_k": 0.154, "along_x_y_and_z_at_300_k_w_per_m_k": [0.144, 0.128, 0.189], "by_temperature_w_per_m_k": {"100 K": 0.134, "150 K": 0.145, "200 K": 0.149, "250 K": 0.152, "300 K": 0.154, "400 K": 0.155, "500 K": 0.156, "600 K": 0.156}}, "dielectric_response": {"method": "Perturbation theory in r²SCAN+rVV10 by our DFT code, on one shifted k-point, with the ions' part from the harmonic modes at Γ. One soft mode can dominate that part in a cell.", "known_error": "These weren't checked against measurements, and defect levels in a quenched cell's gap can inflate them. In 99 chalcogenide cells the electronic constant was a median 6% above that of a method in VASP, and the static one 9%.", "electronic_dielectric_constant": 5.98, "static_dielectric_constant": 8.05, "mean_born_charges_e": {"Ge": 2.31, "S": -1.6, "Se": -1.04}}, "run_times": ["r²SCAN+rVV10 relaxation, perturbation theory with a field and Allen–Feldman sums in our DFT code (100 atoms): 1,171 s on 16 vCPUs (AMD EPYC)."]}